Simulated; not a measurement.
{"formula": "Ag4SiSe4", "space_group": "Cm", "property": "band gap under pressure", "method": {"name": "r²SCAN, from cells of slightly less and more volume with the shape and atoms relaxed, at 0 K", "program": "dft", "known_error": "In our tests of r²SCAN on nine mostly stiff crystals without moments, the gap's dE/d ln V was on average 1.0 eV from the measured one and its dE/dP 7 meV per GPa, though a soft crystal's error per GPa can be many times that."}, "notes": ["The remaining notes are on the crystal's structure and ground state.", "r²SCAN puts Cu's and Ag's filled d levels too high, so such a compound's gap is typically 0.6 to 1.1 eV too narrow, and can close."], "caution": "Some of these results are doubtful; see the notes after them.", "values": {"gap_slope_with_pressure_meV_per_GPa": 14.3, "gap_slope_with_log_volume_eV": -0.63, "least_direct_gap_slope_with_log_volume_eV": null, "hydrostatic_bulk_modulus_GPa": 43.9}, "structure": {"cell": {"a": 9.113, "b": 9.029, "c": 6.656, "beta": 131.39}, "sites": [["Ag", "2a", 0, 0, 0], ["Ag", "2a", 0.2468, 0, 0.5721], ["Ag", "4b", 0.3015, 0.2133, 0.3019], ["Si", "2a", 0.5915, 0, 0.2852], ["Se", "2a", 0.5701, 0, 0.6115], ["Se", "2a", 0.9228, 0, 0.5276], ["Se", "4b", 0.4251, 0.2002, 0.0069]], "relaxed_in": "r²SCAN", "starting_structure": "a calculated one from the Alexandria database"}, "ground_state": {"method": "r²SCAN", "program": "dft", "energy_above_hull_meV_per_atom": 76, "band_gap_eV": 0.51, "magnetic_order": "none"}, "notes_on_the_results": {"notes": ["With 2% less and more volume (steps of 0.02 in ln V), and the shape and atoms relaxed, the pressure changes by +0.94 and −0.82 GPa, which is a bulk modulus of 43.9 GPa. Each 1% of volume changes a by 0.28%, b by 0.30% and c by 0.44%, and the angles too.", "The r²SCAN gap changes by +13 meV when squeezed and by −12 meV when stretched, so dE/d ln V is −0.63 eV and dE/dP is 14.3 meV per GPa.", "The least direct gap changes by −13 meV when squeezed and by +4 meV when stretched. Those make no single slope. The squeezed side alone gives a dE/d ln V of 0.67 eV and the stretched side 0.21, and neither counts as a result.", "A slope of under 1 eV in the volume is within the method's error, so even its sign is unsure."]}, "run_times": {"this_property": ["r²SCAN relaxation in a fixed cell, 7 runs (9 atoms, 192 k-points): from 13 s (1 step) to 31 s (5 steps) on 16 vCPUs (AMD EPYC), summing to 2.7 min.", "r²SCAN single point with band energies, 3 runs (9 atoms, 5×5×5 k-mesh): from 35 s to 37 s (both of those: bands at 75 k-points) on 4 vCPUs (AMD EPYC), summing to 1.8 min.", "Together these used 51 vCPU-minutes."]}}